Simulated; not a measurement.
{"formula": "Zn2Te3O8", "space_group": "C2/c", "property": "Seebeck coefficient against doping and temperature", "of": {"carriers": "electrons"}, "method": {"name": "Boltzmann equation at a constant relaxation time, on HSE06's bands with spin–orbit coupling, as our own script fitted them to its levels and r²SCAN's", "program": "The DFT code and BoltzTraP2 26.3.1", "known_error": "In our only tests with gaps over 1 eV in r²SCAN, on three oxides and TiCoSb, whose gaps reach 2.2 eV, it fell short of all 14 measured coefficients, typically by a third."}, "notes": ["BoltzTraP2 interpolated the bands from 299 k-points that symmetry leaves distinct, and misses further points near the edges by about 2 meV.", "Each mass is that of one parabolic band with as many electrons and the same conductivity or Seebeck coefficient.", "The values without an axis are for grains of all orientations side by side. In so low a symmetry the axes are the conductivity's principal ones, which are found anew at each doping and temperature.", "While one sign of carrier conducts, the coefficient depends on how the relaxation time changes with energy, and not on its length. The second set of values has scattering in proportion to the density of states, which in doped crystals missed measurements by more, nearly always falling short, and sometimes had the wrong sign.", "The highest power factor is sought among the dopings of 10¹⁷ to 10²¹ per cm³ that give the coefficient the carriers' own sign, and leave the Fermi level within 0.5 eV of the gap.", "Doping only moves the Fermi level in the static crystal's bands, which is crude at 10²¹ per cm³. Phonon drag and polarons are left out, and whether the crystal can be so doped or so heated isn't calculated.", "The remaining notes are on the crystal's structure and ground state.", "The gap in r²SCAN is typically 20 to 30% too narrow, by our tests."], "values": {"net_doping_per_cm3": [1e+18, 1e+19, 1e+20, 1e+21], "seebeck_coefficient_microvolt_per_K": {"300 K": [-665, -467, -270, -83], "600 K": [-723, -525, -327, -129], "900 K": [-754, -556, -357, -159]}, "seebeck_coefficient_with_scattering_by_density_of_states_microvolt_per_K": {"300 K": [-619, -422, -229, -68], "600 K": [-703, -505, -308, -124], "900 K": [-746, -548, -350, -159]}, "seebeck_coefficient_by_axis_microvolt_per_K": {"best conducting": {"300 K": [-667, -468, -272, -80], "600 K": [-720, -522, -323, -125], "900 K": [-750, -551, -353, -154]}, "second": {"300 K": [-662, -463, -268, -93], "600 K": [-733, -535, -337, -145], "900 K": [-768, -570, -372, -175]}, "third": {"300 K": [-659, -461, -266, -89], "600 K": [-727, -529, -331, -132], "900 K": [-757, -559, -360, -160]}}, "conductivity_over_relaxation_time_1e18_per_ohm_m_s": {"300 K": [0.021, 0.21, 2.0, 17], "600 K": [0.016, 0.16, 1.5, 13], "900 K": [0.013, 0.13, 1.3, 11]}, "conductivity_over_relaxation_time_by_axis_1e18_per_ohm_m_s": {"best conducting": {"300 K": [0.044, 0.44, 4.3, 36], "600 K": [0.033, 0.33, 3.3, 27], "900 K": [0.026, 0.26, 2.6, 23]}, "second": {"300 K": [0.0099, 0.099, 0.96, 7.6], "600 K": [0.0077, 0.077, 0.76, 6.7], "900 K": [0.0066, 0.066, 0.66, 6.0]}, "third": {"300 K": [0.0084, 0.083, 0.81, 6.4], "600 K": [0.0063, 0.063, 0.62, 5.3], "900 K": [0.0052, 0.052, 0.52, 4.5]}}, "fermi_level_above_the_conduction_band_bottom_eV": {"300 K": [-0.14, -0.08, -0.02, 0.07], "600 K": [-0.34, -0.22, -0.1, 0.05], "900 K": [-0.54, -0.37, -0.19, 0.02]}, "conductivity_mass_in_electron_masses": {"300 K": [1.4, 1.4, 1.4, 1.7], "600 K": [1.8, 1.8, 1.8, 2.1], "900 K": [2.2, 2.2, 2.2, 2.5]}, "seebeck_mass_in_electron_masses": {"300 K": [3.8, 3.8, 3.7, 2.9], "600 K": [3.0, 3.0, 2.9, 2.5], "900 K": [2.5, 2.5, 2.5, 2.2]}, "highest_power_factor_over_relaxation_time_1e10_W_per_m_K2_s": {"300 K": 19, "600 K": 26, "900 K": 29}, "doping_at_that_power_factor_per_cm3": {"300 K": 3e+20, "600 K": 5e+20, "900 K": 7e+20}, "seebeck_coefficient_at_that_power_factor_microvolt_per_K": {"300 K": -172, "600 K": -188, "900 K": -192}, "gap_of_these_bands_eV": 4.71}, "structure": {"cell": {"a": 12.696, "b": 5.192, "c": 11.833, "beta": 99.71}, "sites": [["Zn", "8f", 0.2275, 0.2197, 0.3427], ["Te", "4e", 0, 0.8664, 0.25], ["Te", "8f", 0.1368, 0.2035, 0.0534], ["O", "8f", 0.0815, 0.0908, 0.3545], ["O", "8f", 0.1133, 0.1037, 0.6411], ["O", "8f", 0.1971, 0.388, 0.1863], ["O", "8f", 0.2355, 0.5179, 0.4624]], "relaxed_in": "r²SCAN", "starting_structure": "a measured one from the Crystallography Open Database"}, "ground_state": {"method": "r²SCAN", "program": "dft", "energy_above_hull_meV_per_atom": 0, "magnetic_order": "none"}, "notes_on_the_results": {"notes": ["The bands are r²SCAN's, corrected by a fit to HSE06's own levels at 60 k-points. Near the edges the fit misses a point that is left out of it by about 29 meV, on average.", "The bands have a gap of 4.71 eV, against a gap of 3.86 eV in r²SCAN with spin–orbit coupling.", "Within 0.3 eV of their bottom, the conduction bands have minima at the zone-boundary point k = (0.5, 0.5, −0.5) (2 valleys) and at the zone-boundary point k = (1, 0, −0.5) (one valley, 0.10 eV higher). Here k is in the reciprocal axes of the conventional cell. Near the valence band's top the fit misses one of HSE06's own levels by 65 meV. Valleys with a barrier of under 15 meV between them count as one."]}, "run_times": {"this_property": ["r²SCAN+SOC single point with band energies, 10 runs (26 atoms, 24 k-points): from 15 s (bands at 6 k-points) to 61 s (bands at 43 k-points) on 16 vCPUs (AMD EPYC), summing to 7.2 min.", "Gaussian-process model of a hybrid's correction to the bands, 5 runs: 1 to 4 s each on 4 vCPUs (AMD EPYC), summing to 13 s.", "HSE06+SOC single point with band energies, 9 runs (26 atoms, 15 k-points, bands at 6 k-points, light settings): 87 s to 1.8 min each on 32 vCPUs (AMD EPYC), summing to 15 min.", "BoltzTraP2, band interpolation and Boltzmann transport (26 atoms, 18 bands, 299 irreducible k-points): 4 s on 4 vCPUs (AMD EPYC).", "BoltzTraP2, band interpolation and search for valleys (26 atoms, 18 bands, 299 irreducible k-points): 3 s on 4 vCPUs (AMD EPYC).", "Together these used 9.8 vCPU-hours."]}}